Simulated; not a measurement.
{"formula": "NaSrInCl6", "space_group": "P-31c", "property": "effective masses", "method": {"name": "r²SCAN+rVV10 without spin–orbit coupling or phonons, as the bare bands' conductivity masses, averaged over each edge's carriers at 300 K", "program": "The DFT code and BoltzTraP2 26.3.1", "known_error": "We have no test on bands as narrow as its holes', whose masses depend strongly on the functional, and whose real carriers often hop as small polarons, while in our tests the electrons' masses of 12 semiconductors were 8% off HSE06's."}, "notes": ["A carrier's mass is the harmonic mean over directions.", "The distance to the next band is the least at one k-point, among the states within 0.1 eV of the edge.", "The remaining notes are on the crystal's structure and ground state.", "The gap of a halide in r²SCAN+rVV10 is typically 25 to 35% too narrow, by our tests."], "caution": "Some of these results are doubtful; see the notes after them.", "values": {"electron_mass_mₑ": 0.85, "electron_masses_by_direction_mₑ": {"in the ab plane": 0.86, "along c": 0.82}, "electron_density_of_states_mass_mₑ": 0.78, "effective_density_of_conduction_states_at_300_K_per_cm3": 1.7e+19, "conduction_bottom_at": "Γ", "distance_to_the_next_conduction_band_eV": 0.31, "hole_mass_mₑ": 3.7, "hole_masses_by_direction_mₑ": {"in the ab plane": 13, "along c": 1.6}, "hole_density_of_states_mass_mₑ": 7.2, "effective_density_of_valence_states_at_300_K_per_cm3": 4.8e+20, "valence_top_at": "Γ", "distance_to_the_next_valence_band_eV": 0.0}, "structure": {"cell": {"a": 6.958, "c": 11.697}, "sites": [["Na", "2b", 0, 0, 0], ["Sr", "2c", "1/3", "2/3", 0.25], ["In", "2d", "2/3", "1/3", 0.25], ["Cl", "12i", 0.039, 0.3658, 0.6254]], "relaxed_in": "r²SCAN+rVV10", "starting_structure": "a calculated one from the Alexandria database"}, "ground_state": {"method": "r²SCAN+rVV10", "program": "dft", "energy_above_hull_meV_per_atom": 37, "magnetic_order": "none"}, "notes_on_the_results": {"notes": ["A check of the slopes at some points suggests that the interpolation makes the holes about 9% too heavy."]}, "run_times": {"this_property": ["r²SCAN+rVV10 single point with band energies, 5 runs (18 atoms, 32 k-points): from 9 s (bands at 137 k-points) to 48 s (bands at 320 k-points) on 16 vCPUs, summing to 2.2 min.", "BoltzTraP2, band interpolation and Boltzmann transport (18 atoms, 9 bands, 385 irreducible k-points): 4 s on 4 vCPUs (AMD EPYC).", "Together these used 36 vCPU-minutes."]}}